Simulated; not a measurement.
{"formula": "MoFe2P12", "space_group": "Pbcn", "property": "point defect", "of": {"defect": "Se on P's site", "site": ["P", "8d", 0.0872, 0.4381, 0.3559]}, "method": {"name": "DD-RSH-CAM supercell at one k-point, with the atoms held where r²SCAN left them after a search in PBEsol, and corrected for its size", "program": "VASP 6.6.1, with our DFT code for the band gap and the permittivities, and pydefect 0.10.1 for the correction", "known_error": "Seventeen donors' levels were 0.19 eV from measured ones on average, but the six deeper than 0.1 eV were 0.4 off and the worst 1.7."}, "notes": ["Only the nearest neighbours are listed, so longer bonds may be left out.", "The remaining notes are on the crystal's structure and ground state.", "r²SCAN puts the magnetic metals Cr, Fe and Co too low in energy beside many of their compounds, so one that has been made can seem unstable, most of all where that element is among its competing phases."], "caution": "Some of these results are doubtful; see the notes after them.", "structure": {"cell": {"a": 13.734, "b": 5.676, "c": 11.102}, "sites": [["Mo", "4c", 0, 0.1001, 0.25], ["Fe", "8d", 0.1505, 0.3961, 0.5417], ["P", "8d", 0.0081, 0.2461, 0.6012], ["P", "8d", 0.0872, 0.4381, 0.3559], ["P", "8d", 0.0917, 0.235, 0.0609], ["P", "8d", 0.1686, 0.016, 0.8044], ["P", "8d", 0.1893, 0.3807, 0.7295], ["P", "8d", 0.2025, 0.0315, 0.5002]], "relaxed_in": "r²SCAN", "starting_structure": "a measured one from the Crystallography Open Database"}, "values": {"host_band_gap_eV": 0.53, "stable_charges": [1, 0], "further_charges_may_be_stable": true, "transition_levels": [{"charges": "+1/0", "above_valence_band_eV": null, "below_conduction_band_eV": null}]}, "ground_state": {"method": "r²SCAN", "program": "our DFT code", "energy_above_hull_meV_per_atom": 3, "magnetic_order": "none"}, "notes_on_the_results": {"notes": ["Those differ slightly, which adds to the error of any difference between the runs, and can by itself fail a check.", "Charges from +1 to −1 were calculated, in a supercell of 120 atoms whose images lie 11.4 Å apart. There, at one mean-value k-point, away from Γ, VASP relaxed twelve defect structures with PBEsol, and then, with r²SCAN, the best at each charge that the defect held. A relaxation stops, often at its first step in the second functional, once it is predicted to gain under 4 meV more in the first or 8 meV in the second, and that gain is counted. One that runs out of steps may have up to 50 meV left. The size correction (after Kumagai and Oba) uses a static permittivity of 23 to 24 by axis, from our DFT code's perturbation theory with r²SCAN. That functional gives this crystal a direct gap of only 0.53 eV, so the permittivity is a rough one, from a coarse k-mesh that avoids the points of high symmetry. Of three sites it is on the one that is lowest at a charge of +1, by 0.03 and 0.40 eV in PBEsol. Its other charges were started only there, and on another site its levels may differ. Of the six sites that P has, only three were calculated.", "VASP then ran DD-RSH-CAM on two of the defect's structures and on the perfect cell, with the atoms held. Those are the states that were stable in r²SCAN or might become so, and the hybrid hasn't tested any other charge. The valence-band top is the perfect cell's highest level, moved by r²SCAN's step from its k-point to the true top, and the gap of 0.5 eV is DD-RSH-CAM's by our DFT code. DD-RSH-CAM's share of exact exchange falls from 100% at short range to 5% at long range, which is the inverse of the crystal's electronic permittivity, and is half way between at 0.3 Å. Where a band edge is made of d levels whose shell isn't full, DD-RSH-CAM's gap can be far too wide: by 1 to 3 eV in the monoxides from MnO to NiO (Liu et al., 2020, J. Phys.: Condens. Matter 32, 015502). In our tests it is 0.7 eV too wide in TiO₂, whose shell is empty, and in LiCoO₂, whose cobalt has no moment, it is 6.5 eV where HSE06 gives 4.2.", "A carrier is widely spread in the hybrid. In so small a cell its exchange with itself and the size correction then make its level too deep, so that isn't settled.", "As the Fermi level rises through the gap, the defect's charge goes from +1 to 0. (+1/0) isn't settled, and came out 0.51 eV above the valence-band top and 0.03 eV below the conduction-band bottom. No negative state was found to be stable in the gap.", "Counting from the valence-band top, the study from r²SCAN's energies, in HSE06's gap of 0.6 eV, has (+1/0) shallow, about 0.015 eV from the conduction-band bottom by a hydrogen-like model.", "At a charge of +1, it has 1 Fe at 2.32 Å, 2 P at 2.33 to 2.43 Å and 1 Mo at 2.58 Å, where P had 2 P at 2.23 to 2.27 Å, 1 Fe at 2.25 Å and 1 Mo at 2.55 Å. At a charge of 0, with one unpaired electron, it has 1 Fe at 2.32 Å, 2 P at 2.33 to 2.44 Å and 1 Mo at 2.58 Å, where P had 2 P at 2.23 to 2.27 Å, 1 Fe at 2.25 Å and 1 Mo at 2.55 Å.", "At a charge of 0 a carrier has a wide orbital, which in so small a cell gains up to 0.08 eV too much by exchange with itself, so it may be bound that much less.", "At a charge of −1 the extra electrons spread widely from each of the search's usual starting structures that settled in PBEsol, whose conduction band lies too low. So four distorted starting structures were relaxed again at a k-point where that band lies 0.35 eV higher. None gave a settled structure with those electrons localised in the gap. A DX centre isn't ruled out.", "The remaining notes are on the crystal's structure and ground state.", "In r²SCAN, a gap as narrow as this crystal's is often half the real one, or less."]}, "run_times": {"this_property": ["Our DFT code, r²SCAN DFPT permittivity and Born charges with their ground state (60 atoms, 60 k-points, further k-points of its own for the field's response): 7.2 min on 16 vCPUs (AMD EPYC).", "Our DFT code, RPA@r²SCAN dielectric matrix at one q-point with its ground state (60 atoms, 2 k-points, 3,610 empty bands, 100 eV screening cutoff): 6.7 min on 16 vCPUs (AMD EPYC).", "Our DFT code, DD-RSH-CAM single point (60 atoms, 8 k-points): 5.7 min on 32 vCPUs (AMD EPYC).", "Our DFT code, DD-RSH-CAM's screened stand-in single point with band energies, 2 runs (60 atoms, 8 k-points): 6.4 min (bands at 2 k-points) and 10 min (bands at 4 k-points) on 32 vCPUs (AMD EPYC).", "Our DFT code, r²SCAN single point (60 atoms, 12 k-points): 29 s on 4 vCPUs (AMD EPYC).", "Our DFT code, HSE06 single point with band energies (60 atoms, 8 k-points, bands at 2 k-points): 6.2 min on 32 vCPUs (AMD EPYC).", "Our DFT code, r²SCAN single point with band energies (60 atoms, 45 k-points, bands at 4 k-points): 18 s on 16 vCPUs (AMD EPYC).", "Our DFT code, r²SCAN DFPT permittivity and Born charges with their ground state (60 atoms, 12 k-points): 30 min on 16 vCPUs (AMD EPYC).", "Our DFT code, r²SCAN DFPT Γ-point phonons with their ground state (60 atoms, 12 k-points): 11 h on 16 vCPUs (AMD EPYC).", "pydefect, finite-size charge corrections, 12 runs: 2 to 4 s each on 4 vCPUs (AMD EPYC), summing to 32 s.", "Its runs, timed or not, include those on the perfect crystal, and the semilocal search for the defect's structures."]}}